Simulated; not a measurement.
{"formula": "KCa2PuBr8", "space_group": "P2/m", "property": "refractive index and optical absorption", "method": {"name": "r²SCAN+rVV10 by independent particles, moved to HSE06's gap, without excitons, local fields, phonons or spin–orbit coupling", "program": "dft", "known_error": "We have no test on magnets, and in our tests on 54 other crystals with direct gaps over 1.2 eV, it missed the refractive index measured below the gap by 3% on average."}, "notes": ["Spin–orbit coupling, which is left out, splits a partly filled f shell, and may change the gap and this spectrum markedly.", "The onsets share the error of HSE06's gap. We have no test on such magnets, and in our tests on four magnetic dioxides of actinides HSE06 missed the measured gap by 0.3 eV on average.", "Coordinates of k are in the reciprocal axes of the conventional cell.", "The remaining notes are on the crystal's structure and ground state.", "A partly filled 5f shell has several states in r²SCAN, and a calculation can end in one that is up to 0.1 eV per atom above the lowest, with another gap and another ranking of the magnetic orders.", "r²SCAN puts the filled 5f levels of plutonium too high and the empty ones too low, so the real gap may be much wider than r²SCAN's, as it was by 1.5 to 2 eV in our tests of three dioxides.", "With spin–orbit coupling a gap in r²SCAN+rVV10 is usually too narrow, so it needn't be nearer the real one than the gap without.", "r²SCAN+rVV10 can choose the wrong magnetic order, or give one to a crystal that really has none."], "caution": "Some of these results are doubtful; see the notes after them.", "structure": {"cell": {"a": 6.618, "b": 8.932, "c": 6.961, "beta": 90.26}, "sites": [["K", "1a", 0, 0, 0], ["Ca", "2l", 0.5, 0.2434, 0.5], ["Pu", "1b", 0, 0.5, 0], ["Br", "2m", 0.2624, 0, 0.6325], ["Br", "2n", 0.2558, 0.5, 0.6574], ["Br", "4o", 0.2551, 0.2723, 0.1573]], "relaxed_in": "r²SCAN+rVV10", "starting_structure": "a calculated one from the Alexandria database"}, "values": {"refractive_index_at_long_wavelengths": 1.71, "electronic_permittivity": 2.91, "refractive_index_at_589_nm": 1.73, "refractive_index_at_589_nm_by_polarisation": {"at 30° from c": 1.71, "at 30° from a": 1.73, "along b": 1.74}, "birefringence_at_long_wavelengths": 0.026, "birefringence_at_589_nm": 0.028, "abbe_number": 43, "onset_of_direct_absorption_at_1_per_μm_eV": 4.67, "onset_above_band_gap_eV": 1.26, "onset_of_direct_absorption_at_10_per_μm_eV": 5.87, "direct_absorption_at_589_nm_per_μm": 0, "efficiency_of_an_ideal_solar_cell_0.5_μm_thick_by_direct_absorption_percent": 0.1}, "ground_state": {"method": "r²SCAN+rVV10", "program": "dft", "energy_above_hull_meV_per_atom": 60, "magnetic_order": "ferromagnetic", "kind_of_order_is_decided_in_this_method": false}, "notes_on_the_results": {"notes": ["Every transition is moved up by 2.32 eV, which makes the least direct gap 3.42 eV, as in HSE06. That is also its band gap, to within 0.02 eV.", "The transition across r²SCAN+rVV10's least direct gap, at the zone-boundary point k = (0.5, 0.5, 0), is forbidden or nearly so: its Kane energy 2|p|²/m is under 0.01 eV. No transition at that point up to 3.0 eV higher has a mean Kane energy of 1 eV.", "Direct absorption that is under 1 per μm, but can still matter in a thick piece, begins at the least direct gap of 3.42 eV.", "Some polarisation reaches 1 per μm at 4.12 eV, and each has done so by 4.68 eV. But they don't all reach it at once until 4.96 eV.", "Up to 10 eV, the mean ε₂, smoothed by 0.1 eV, has peaks of 0.73 at 6.1 eV, 0.95 at 6.7 eV and 4.3 at 9.2 eV.", "The shift exceeds the gap that it corrects, so the strength of the absorption near the edge is uncertain. Where that absorption is strong, the index is uncertain too, even at long wavelengths. In a magnet one shift for all transitions is crude, and those within an ion's own shell, which colour many such crystals, are missing. With Pu, spin–orbit coupling could lower the edge by anything from almost nothing to about 1.2 eV, and no value from this spectrum is corrected for that. If p, d or f levels of Pu form a band edge, spin–orbit coupling mixes them, which can brighten a weak or forbidden transition, though not one that parity forbids, and can shrink the spread between polarisations. r²SCAN+rVV10 misplaces the f levels of Pu, so the transitions from or to them are unreliable.", "The remaining notes are on the crystal's structure and ground state.", "The ground state's moments on plutonium are the spins alone, without the orbital moments that spin–orbit coupling brings. The real moments on plutonium, and their order, may be quite different, or they may vanish.", "The magnetic order is undecided, since the lowest states are too close to rank with confidence."]}, "run_times": {"this_property": ["HSE06 single point with band energies, 2 runs (12 atoms, 24 k-points, bands at 5 k-points, spin-polarised): 7.0 to 8.2 min each on 16 vCPUs (Intel Xeon).", "PBEsol+U single point, 2 runs (12 atoms, 8 k-points, spin-polarised): 13 s to 2.1 min each on 4 vCPUs (Intel Xeon).", "PBEsol+U search for the lowest filling of the orbitals (12 atoms, 8 k-points, spin-polarised, light settings): 2.1 min on 4 vCPUs (Intel Xeon).", "r²SCAN+rVV10 single point with independent-particle optics, 2 runs (12 atoms, 120 k-points, spin-polarised): 1.7 min (1 k-point for the optics, 43 empty bands) and 9.8 min (93 empty bands, k·p interpolation between the k-points) on 16 vCPUs (Intel Xeon).", "Together these used 7.4 vCPU-hours."]}}